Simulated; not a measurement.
{"formula": "Hf3Ir5B2", "space_group": "P4/mbm", "property": "Mössbauer parameters", "of": {"nucleus": "193Ir"}, "method": {"name": "r²SCAN", "program": "dft", "known_error": "These runs use's own PAW data, which differ from the ground state's."}, "notes": ["Spin–orbit coupling is left out, which can move the gradients at and beside Hf and Ir. In our tests it moved some heavy elements' by next to nothing, and Bi's in Bi₂Se₃ by over half."], "values": {"sites": {"Ir1": {"isomer_shift_mm_per_s": 0.47, "quadrupole_splitting_mm_per_s": 2.3, "Vzz_1e21_V_per_m2": 14.8, "asymmetry": 0.18, "Vzz_axis": "along c"}, "Ir2": {"isomer_shift_mm_per_s": 0.39, "quadrupole_splitting_mm_per_s": 2.24, "Vzz_1e21_V_per_m2": 14.3, "asymmetry": 0.34, "Vzz_axis": "along c"}}, "mean_isomer_shift_mm_per_s": 0.41}, "structure": {"cell": {"a": 9.236, "c": 3.376}, "sites": [["Hf", "2a", 0, 0, 0], ["Hf", "4g", 0.1761, 0.6761, 0], ["Ir", "2c", 0, 0.5, 0.5], ["Ir", "8j", 0.0727, 0.2202, 0.5], ["B", "4g", 0.3812, 0.8812, 0]], "relaxed_in": "r²SCAN", "starting_structure": "a measured one from the Crystallography Open Database"}, "ground_state": {"method": "r²SCAN", "program": "dft", "energy_above_hull_meV_per_atom": 83, "magnetic_order": "none"}, "notes_on_the_results": {"notes": ["The parameters are for atoms at rest. Velocities are for the γ ray of 73 keV. The splitting has the sign of eQVzz, for the ground level's tabulated quadrupole moment Q of +751 mb (Stone, IAEA, INDC(NDS)-0833, 2021). A site's number counts its element's sites in the structure's order.", "By Löwdin's projections in the DFT code, Ir1's d orbitals hold 7.83 electrons, and dxy + dx²−y² − (dxz + dyz)/2 − dz² is −0.08, with z along the axis of Vzz; Ir2's d orbitals hold 7.91 electrons, and dxy + dx²−y² − (dxz + dyz)/2 − dz² is −0.09, with z along the axis of Vzz. These counts move charge from anions to cations, so they compare only between sites with like neighbours, and to about 0.03 electron. A positive imbalance makes Vzz more positive, but uneven p orbitals, which aren't counted, often outweigh it.", "The isomer shift is against Ir metal, from the density at the nucleus by a straight line that is fitted to the measured shifts of 7 sites. So few sites make the known error itself unsure, and five of them are complex ions, which we calculated in salts of our own choice."]}, "run_times": {"this_property": ["r²SCAN single point with electric field gradients (20 atoms, 640 k-points): 1.9 min on 4 vCPUs (Intel Xeon).", "r²SCAN single point with electric field gradients on a coarser k-mesh as a check (20 atoms, 324 k-points): 3.0 min on 4 vCPUs (Intel Xeon).", "r²SCAN single point (20 atoms, 324 k-points): 28 s on 16 vCPUs (AMD EPYC).", "Together these used 27 vCPU-minutes."]}}